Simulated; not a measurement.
{"formula": "KTe3O6F", "space_group": "R-3", "property": "infrared spectrum", "method": {"name": "r²SCAN, from the harmonic vibrations at Γ and the Born charges", "program": "dft", "known_error": "In our tests of r²SCAN on 200 measured infrared and Raman lines of 41 crystals, half of the frequencies were within 1.6% and nine in ten within 7%, soft ones worst, but no intensity was compared with a measurement."}, "notes": ["By symmetry, the optical modes are 11Ag + 11Eg, seen in Raman spectra alone; and 10Au + 10Eu, seen in infrared spectra alone.", "Only a few kinds of bond are examined in naming a mode's motion, so it may also stretch others.", "The lines are at their harmonic, transverse frequencies. Stability away from Γ wasn't calculated. Intensities are areas, averaged over directions and for a mole of the formula as it's written. A relative one has the largest as 100, and is null where symmetry forbids the line. Brackets give the direction of the field that is absorbed. Only the main shares of the kinetic energy are given.", "The values leave out spin–orbit coupling.", "The remaining notes are on the crystal's structure and ground state.", "The gap in r²SCAN is typically 20 to 30% too narrow, by our tests."], "caution": "Some of these results are doubtful; see the notes after them.", "structure": {"cell": {"a": 9.461, "c": 14.125}, "sites": [["K", "6c", 0, 0, 0.1541], ["Te", "18f", 0.018, 0.2649, 0.6291], ["O", "18f", 0.0343, 0.4749, 0.6213], ["O", "18f", 0.0363, 0.5705, 0.9204], ["F", "6c", 0, 0, 0.3431]], "relaxed_in": "r²SCAN", "starting_structure": "a measured one from the Crystallography Open Database"}, "values": {"infrared_active_lines": 20, "strongest_line_cm-1": 352, "its_intensity_km_per_mol": 2837, "total_intensity_km_per_mol": 9427, "highest_polar_longitudinal_frequency_cm-1": 752, "lines": [{"frequency_cm-1": 64, "symmetry": "Eg", "relative_intensity": null, "raman_active": true, "kinetic_energy": "Te 73%, O 25%"}, {"frequency_cm-1": 68, "symmetry": "Au (∥ c)", "relative_intensity": 0, "raman_active": false, "kinetic_energy": "Te 52%, O 23%, K 18%"}, {"frequency_cm-1": 80, "symmetry": "Eu (⊥ c)", "relative_intensity": 0, "raman_active": false, "kinetic_energy": "Te 62%, K 21%, O 15%"}, {"frequency_cm-1": 82, "symmetry": "Ag", "relative_intensity": null, "raman_active": true, "kinetic_energy": "Te 58%, F 20%"}, {"frequency_cm-1": 92, "symmetry": "Eg", "relative_intensity": null, "raman_active": true, "kinetic_energy": "K 84%"}, {"frequency_cm-1": 111, "symmetry": "Eu (⊥ c)", "relative_intensity": 10, "raman_active": false, "kinetic_energy": "K 53%, Te 22%, O 15%"}, {"frequency_cm-1": 116, "symmetry": "Au (∥ c)", "relative_intensity": 1, "raman_active": false, "kinetic_energy": "Te 50%, K 41%"}, {"frequency_cm-1": 119, "symmetry": "Ag", "relative_intensity": null, "raman_active": true, "kinetic_energy": "K 60%, Te 31%"}, {"frequency_cm-1": 120, "symmetry": "Eu (⊥ c)", "relative_intensity": 1, "raman_active": false, "kinetic_energy": "Te 54%, O 23%, K 18%"}, {"frequency_cm-1": 123, "symmetry": "Eg", "relative_intensity": null, "raman_active": true, "kinetic_energy": "F 37%, Te 31%, O 25%"}, {"frequency_cm-1": 130, "symmetry": "Eg", "relative_intensity": null, "raman_active": true, "kinetic_energy": "O 37%, Te 33%, F 28%"}, {"frequency_cm-1": 146, "symmetry": "Ag", "relative_intensity": null, "raman_active": true, "kinetic_energy": "Te 39%, O 38%, F 23%"}, {"frequency_cm-1": 147, "symmetry": "Au (∥ c)", "relative_intensity": 0, "raman_active": false, "kinetic_energy": "O 57%, F 24%"}, {"frequency_cm-1": 147, "symmetry": "Eu (⊥ c)", "relative_intensity": 76, "raman_active": false, "kinetic_energy": "F 62%, Te 27%"}, {"frequency_cm-1": 164, "symmetry": "Au (∥ c)", "relative_intensity": 0, "raman_active": false, "kinetic_energy": "O 61%, Te 39%"}, {"frequency_cm-1": 175, "symmetry": "Ag", "relative_intensity": null, "raman_active": true, "kinetic_energy": "Te 51%, K 21%, F 15%"}, {"frequency_cm-1": 177, "symmetry": "Au (∥ c)", "relative_intensity": 0, "raman_active": false, "kinetic_energy": "F 49%, K 25%, Te 16%"}, {"frequency_cm-1": 207, "symmetry": "Eg", "relative_intensity": null, "raman_active": true, "kinetic_energy": "O 55%, Te 34%"}, {"frequency_cm-1": 219, "symmetry": "Ag", "relative_intensity": null, "raman_active": true, "kinetic_energy": "Te 82%, O 17%"}, {"frequency_cm-1": 240, "symmetry": "Ag", "relative_intensity": null, "raman_active": true, "kinetic_energy": "O 61%, F 30%"}, {"frequency_cm-1": 251, "symmetry": "Eu (⊥ c)", "relative_intensity": 5, "raman_active": false, "kinetic_energy": "O 93%"}, {"frequency_cm-1": 253, "symmetry": "Eg", "relative_intensity": null, "raman_active": true, "kinetic_energy": "Te 63%, O 31%"}, {"frequency_cm-1": 280, "symmetry": "Eg", "relative_intensity": null, "raman_active": true, "kinetic_energy": "O 52%, Te 33%"}, {"frequency_cm-1": 306, "symmetry": "Ag", "relative_intensity": null, "raman_active": true, "kinetic_energy": "O 83%"}, {"frequency_cm-1": 313, "symmetry": "Eu (⊥ c)", "relative_intensity": 8, "raman_active": false, "kinetic_energy": "O 74%, Te 22%"}, {"frequency_cm-1": 317, "symmetry": "Au (∥ c)", "relative_intensity": 3, "raman_active": false, "kinetic_energy": "O 84%, Te 15%", "motion": "stretches Te–O"}, {"frequency_cm-1": 333, "symmetry": "Au (∥ c)", "relative_intensity": 2, "raman_active": false, "kinetic_energy": "O 62%, Te 23%, F 15%"}, {"frequency_cm-1": 352, "symmetry": "Eu (⊥ c)", "relative_intensity": 100, "raman_active": false, "kinetic_energy": "O 77%", "motion": "stretches Te–O"}, {"frequency_cm-1": 372, "symmetry": "Eg", "relative_intensity": null, "raman_active": true, "kinetic_energy": "O 85%", "motion": "stretches Te–O"}, {"frequency_cm-1": 375, "symmetry": "Ag", "relative_intensity": null, "raman_active": true, "kinetic_energy": "O 91%", "motion": "stretches Te–O"}, {"frequency_cm-1": 407, "symmetry": "Eu (⊥ c)", "relative_intensity": 1, "raman_active": false, "kinetic_energy": "O 96%"}, {"frequency_cm-1": 426, "symmetry": "Au (∥ c)", "relative_intensity": 3, "raman_active": false, "kinetic_energy": "O 97%"}, {"frequency_cm-1": 455, "symmetry": "Ag", "relative_intensity": null, "raman_active": true, "kinetic_energy": "O 97%", "motion": "stretches Te–O"}, {"frequency_cm-1": 479, "symmetry": "Eg", "relative_intensity": null, "raman_active": true, "kinetic_energy": "O 97%", "motion": "stretches Te–O"}, {"frequency_cm-1": 590, "symmetry": "Ag", "relative_intensity": null, "raman_active": true, "kinetic_energy": "O 89%", "motion": "stretches Te–O"}, {"frequency_cm-1": 590, "symmetry": "Eu (⊥ c)", "relative_intensity": 93, "raman_active": false, "kinetic_energy": "O 90%", "motion": "stretches Te–O"}, {"frequency_cm-1": 591, "symmetry": "Au (∥ c)", "relative_intensity": 14, "raman_active": false, "kinetic_energy": "O 87%", "motion": "stretches Te–O"}, {"frequency_cm-1": 661, "symmetry": "Ag", "relative_intensity": null, "raman_active": true, "kinetic_energy": "O 95%", "motion": "stretches Te–O"}, {"frequency_cm-1": 663, "symmetry": "Eg", "relative_intensity": null, "raman_active": true, "kinetic_energy": "O 94%", "motion": "stretches Te–O"}, {"frequency_cm-1": 696, "symmetry": "Eg", "relative_intensity": null, "raman_active": true, "kinetic_energy": "O 93%", "motion": "stretches Te–O"}, {"frequency_cm-1": 710, "symmetry": "Eu (⊥ c)", "relative_intensity": 5, "raman_active": false, "kinetic_energy": "O 90%", "motion": "stretches Te–O"}, {"frequency_cm-1": 734, "symmetry": "Au (∥ c)", "relative_intensity": 8, "raman_active": false, "kinetic_energy": "O 93%", "motion": "stretches Te–O"}]}, "ground_state": {"method": "r²SCAN", "program": "dft", "energy_above_hull_meV_per_atom": 0, "magnetic_order": "none"}, "notes_on_the_results": {"notes": ["The second strongest line, at 590 cm⁻¹, is 93% as strong as the strongest, so a small error could make them change places.", "The Born charges, as means over directions and each element's atoms, are 1.28 for K, 4.34 for Te, −2.08 for O and −1.86 for F. A line's dipole needn't follow from the mean Born charges, since their principal values run from 2.24 to 5.77 for Te, from −4.88 to −0.73 for O and from −2.48 to −0.61 for F."]}, "run_times": {"this_property": ["r²SCAN DFPT Γ-point phonons, permittivity and Born charges with their ground state (22 atoms, 32 k-points, further k-points of its own for the field's response): 42 s on 16 vCPUs (AMD EPYC)."]}}